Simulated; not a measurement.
{"step": "CH2C(O)CHC(O)O* → CH2C(O)CHCO* + O*", "face": "Cu(111)", "about": "Part of a network of reactions for the thermal atomic layer deposition of Cu on itself. The slab was cut from the crystal at rev-vdW-DF2's lattice (a = 3.608 Å), and is 6.2 Å thick, with its lowest 50% of atoms held. In rev-vdW-DF2's tests of this slab with Cl, CO and an adatom, a finer k-mesh than the energies' moved an energy of adsorption by up to 0.02 eV (1.4%), a wider cell (where the site was the same) by 0.03 eV (2.2%), and more held layers by 0.04 eV (3.0%), where the percentages are of those energies' mean size.", "method": "Plane-wave PAW DFT in our DFT code. rev-vdW-DF2 made the structures and vibrations, from starts that learned potentials proposed, and r²SCAN+rVV10, optB88-vdW and RPBE are single points on those structures. optB88-vdW is close kin to rev-vdW-DF2, so their agreement shows little, and RPBE has no dispersion, so it binds large fragments too weakly. A star marks what is adsorbed. Each fragment is alone in its cell on a clean face, where a film that grows is crowded and rough. Energies are electronic, with no zero-point energy unless they say so. The slab is Cu64, with its lowest 32 atoms held, in a cell of 0.90 nm² by 22.5 Å, with a dipole correction. Its k-mesh is 2×2 shifted for structures and 4×4 shifted for energies, which are extrapolated from a Gaussian smearing of 0.2 eV. Each energy had a search for lower electronic states. rev-vdW-DF2's also tested for a magnet, and the other methods have spin only where it found one. Wavenumbers are with the slab held still, so by the reduced mass the stretch of a bond to one of its atoms is too low, by up to about half where that atom is much the lighter. Reactants and products are each at their lowest found, and apart, from runs that aren't among those timed here. Atoms count as bonded within 1.22 times the sum of their covalent radii plus 0.1 Å, and hollows of different stacking aren't told apart.", "search": "The learned potential PET-MAD began 18 scans and 40 guesses with the bonds half made, and refined the lowest, which it also tried at 24 other places. Another learned potential climbed from 32 copies of the lowest tops. DFT tried 3 of the lowest paths, and a lower one may exist. Moves between sites and conformers are taken to be faster than the step. One calculator jumped between all these structures, which is the likely cause of any warning on its trajectory's energy.", "known_errors": ["Against 15 barriers of small molecules on Ru, Rh, Ir and NiAl, derived from measurements (three are those of functionals that match molecular beams, one of them RPBE), the mean absolute error was 0.41 eV (46% of the mean size) in rev-vdW-DF2, 0.50 (55%) in r²SCAN+rVV10, 0.35 (39%) in optB88-vdW and 0.16 (18%) in RPBE. On average rev-vdW-DF2 put the 7 from the gas 0.56 eV (77%) too low, the 5 splittings on the surface 0.29 eV (31%) too low and the 3 recombinations 0.28 eV (22%) too high. In rev-vdW-DF2, 29 differences between them of over 0.2 eV (0.87 on average) were 58% off, and 86% had the right sign. So rev-vdW-DF2 missed our pass mark (0.2 eV and 25%, with differences under 50% off and 85% right in sign). RPBE met it. Trends between faces are barely tested. No measured case had a halogen, a precursor or a large ligand, or was on Mo or a silicide.", "A random 162 steps were searched again on PET-MAD alone, about three times as hard and from another seed. In rev-vdW-DF2 its top was over 0.1 eV lower (about 14% of a typical barrier) in 24, and that much higher in 11. Only 10 of the lower ones were converged saddles that lead to the products, and those were at most 0.5 eV lower.", "As a test of the program alone, VASP made r²SCAN+rVV10 single points on the same structures for 1099 steps of smaller fragments without spin. Its barriers differed from our DFT code's by a mean 0.004 eV (0.6% of their mean size), and by at most 0.03."], "outcome": "The top is a saddle that was converged on DFT's forces, with a negative curvature along its mode. DFT relaxations from its two sides gave the structures before and after it. Those could stop at 0.05 eV/Å, so either may be a shelf and no true minimum.", "top_above_the_reactants_eV": {"rev-vdW-DF2": 1.11, "r²SCAN+rVV10": 1.31, "optB88-vdW": 1.04, "RPBE": 0.91, "range": "0.40 eV, 37% of their mean size (0.27 eV without RPBE)"}, "reaction_energy_eV": {"rev-vdW-DF2": 1.04, "r²SCAN+rVV10": 1.2, "optB88-vdW": 0.95, "RPBE": 0.68, "range": "0.52 eV, 54% of their mean size (0.25 eV without RPBE)", "signs": "agree"}, "rates": {"about": "By transition-state theory, at kT/h over the highest in free energy of the top and the two sides, with no tunnelling, diffusion or count of equivalent paths. Where two fragments meet, a constant is per site, and is to be multiplied by both coverages. The adsorbate's atoms vibrate harmonically on a rigid slab, with imaginary modes and those under 50 cm⁻¹ raised to that, which understates the entropy of what is loosely bound.", "°C": [200, 300, 400], "forward": {"rev-vdW-DF2_zero_point_change_to_the_top_eV": -0.06, "rev-vdW-DF2_prefactor_over_the_top_at_300_°C_per_s": "2.2e+13", "log10_rate_constant_per_s": {"rev-vdW-DF2": [2.1, 4.1, 5.6], "r²SCAN+rVV10": [-0.1, 2.4, 4.1], "optB88-vdW": [2.9, 4.8, 6.1], "RPBE": [4.2, 5.9, 7.1], "range": [4.3, 3.5, 3.0], "range_without_RPBE": [3.0, 2.4, 2.0]}}, "backward": {"rev-vdW-DF2_zero_point_change_to_the_top_eV": -0.01, "rev-vdW-DF2_prefactor_over_the_top_at_300_°C_per_s": "5.7e+11", "log10_rate_constant_per_s": {"rev-vdW-DF2": [11.0, 11.2, 11.2], "r²SCAN+rVV10": [10.7, 10.8, 11.0], "optB88-vdW": [10.9, 11.0, 11.1], "RPBE": [9.3, 9.8, 10.0], "range": [1.7, 1.4, 1.2], "range_without_RPBE": [0.3, 0.4, 0.2]}}}, "in_rev-vdW-DF2": {"apart": {"CH2C(O)CHC(O)O*": "C to 1 Cu (×3); O to 1 Cu (×3)", "CH2C(O)CHCO*": "C to 1 Cu; O to 1 Cu", "O*": "O to 3 Cu"}, "along_the_path": {"before": {"eV_against_the_top_on_the_structures_mesh": -1.15, "parting_C8–O9_Å": 1.3, "bonded": "C to 1 Cu (×3); O to 2 Cu; O to 1 Cu (×2)"}, "top": {"eV_against_the_top_on_the_structures_mesh": 0.0, "parting_C8–O9_Å": 2.13, "bonded": "C to 1 Cu (×2); O to 1 Cu; O to 3 Cu"}, "after": {"eV_against_the_top_on_the_structures_mesh": -0.19, "parting_C8–O9_Å": 3.03, "bonded": "C to 1 Cu (×2); O to 1 Cu; O to 3 Cu"}}, "at_the_top": {"bonds_to_the_slab_Å": {"C1–Cu(s)": [2.1], "O5–Cu(s)": [2.02], "C6–Cu(s)": [2.16], "O9–Cu(s)": [1.93, 1.94, 2.0]}, "own_bonds_Å": {"C1–C4": 1.44, "C4–O5": 1.29, "C4–C6": 1.48, "C6–C8": 1.39, "C8–O10": 1.17}, "bader_charge_e": -1.39, "bader_charges_e": {"C1": -0.18, "C4": 0.76, "O5": -1.11, "C6": -0.05, "C8": 1.05, "O9": -0.96, "O10": -1.06}, "work_function_eV": {"clean": 5.02, "with_it": 5.0}, "d_band_centre_of_the_bonded_atoms_when_clean_eV": -2.44, "largest_move_of_a_slab_atom_Å": 0.18, "wavenumbers_cm-1": "243i 74 80 91 167 196 247 264 302 354 360 406 480 519 565 637 681 712 851 863 998 1039 1207 1253 1360 1425 1989 3010 3057 3089", "structure_Å": "C1 0.00 0.00 2.22; H2 0.01 1.02 2.61; H3 0.82 -0.62 2.59; C4 -1.31 -0.59 2.20; O5 -2.38 0.12 2.08; C6 -1.52 -2.06 2.13; H7 -2.56 -2.40 2.17; C8 -0.56 -2.99 2.47; O9 -1.21 -4.62 1.26; O10 0.43 -3.34 2.99; Cu(s) 0.14 0.32 0.15; Cu(s) -2.58 0.37 0.09; Cu(s) -1.23 -1.91 -0.01; Cu(s) -2.60 -4.08 0.02; Cu(s) -1.22 -6.29 0.17; Cu(s) 0.14 -4.06 -0.03"}}, "run_times": ["a search for a fragment's poses with the learned potential PET-MAD (74 atoms): 554 s on 16 vCPUs (Intel Xeon).", "a search for a step's saddles with the learned potential PET-MAD (74 atoms): 545 s on 16 vCPUs (Intel Xeon).", "rev-vdW-DF2 search for a saddle and its ends in our DFT code, with the learned potential PET-MAD choosing the steps (74 atoms): 719 s on 16 vCPUs (AMD EPYC).", "rev-vdW-DF2 relaxation of a slab in our DFT code (64 atoms): 33 s on 16 vCPUs (AMD EPYC).", "rev-vdW-DF2 single point on a slab in our DFT code, with a search for lower electronic states, 3 runs (64 to 74 atoms): 61 to 339 s each on 16 vCPUs (AMD EPYC, Intel Xeon).", "r²SCAN+rVV10 single point on a slab in our DFT code, with a search for lower electronic states, 2 runs (64 to 74 atoms): 156 to 381 s each on 16 vCPUs (AMD EPYC).", "optB88-vdW single point on a slab in our DFT code, with a search for lower electronic states, 2 runs (64 to 74 atoms): 51 to 76 s each on 16 vCPUs (AMD EPYC).", "RPBE single point on a slab in our DFT code, with a search for lower electronic states, 2 runs (64 to 74 atoms): 42 to 107 s each on 16 vCPUs (AMD EPYC, Intel Xeon).", "searches for saddles and their ends with a learned potential, and not DFT (74 atoms): 6 s on one shared H100.", "rev-vdW-DF2 force constants of an adsorbate by finite differences in our DFT code, 2 runs (74 atoms): 367 to 809 s each on 16 vCPUs (AMD EPYC, Intel Xeon)."]}